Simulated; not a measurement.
{"formula": "KNaLaNbO5", "space_group": "P4/nmm", "property": "point defect", "of": {"defect": "N on O's site", "site": ["O", "2c", 0.25, 0.25, 0.9686]}, "method": {"name": "r²SCAN supercell at one k-point, searched from several starting structures in PBEsol, relaxed in VASP, given its energies by single points in our DFT code, corrected for its size, and set against HSE06's band edges", "program": "VASP 6.6.1 for the supercells' structures, with our DFT code for their energies, our DFT code for the band edges and the permittivity, our DFT code for the search for higher spins, and pydefect 0.10.1 for the correction", "known_error": "Twenty-four acceptors' levels were 0.26 eV from measured ones on average, and mostly too deep; formation energies were 0.5 eV off for Schottky and Frenkel pairs, nearly all in halides, and a like calculation of neutral oxygen vacancies was 0.8 eV off. All those tests but the oxygen vacancies' had VASP's energies for the supercells, and not our DFT code's. For those energies the cells weren't relaxed again in our DFT code, which would usually change the energies only slightly. A capture's relaxation and emission peak are more sensitive to that."}, "notes": ["The remaining notes are on the crystal's structure and ground state.", "In a wide-gap oxide of Ti, V, Nb, Ta, Mo or W, the gap in r²SCAN is typically 0 to 15% below the measured edge of absorption, by our tests."], "caution": "Some of these results are doubtful; see the notes after them.", "values": {"host_band_gap_eV": 5.07, "stable_charges": null, "transition_levels": [{"charges": "+3/+2", "above_valence_band_eV": null, "below_conduction_band_eV": null}, {"charges": "+2/+1", "above_valence_band_eV": null, "below_conduction_band_eV": null}, {"charges": "+1/-1", "above_valence_band_eV": null, "below_conduction_band_eV": null}], "formation_energy_with_fermi_level_at_valence_band_top_eV": {"+3": null, "+2": null, "+1": null, "0": 2.23, "-1": 4.05}, "formation_energy_with_fermi_level_in_mid_gap_eV": 1.51, "growth_for_these_energies": {"favours_the_defect": "most", "chemical_potentials_from_elements_at_0_K_eV": {"N": -1.03, "O": -4.28}, "in_equilibrium_with": ["N₂ gas at 1000 K and 1 bar", "solid KNbN₂ from the Materials Project", "solid NaLaO₂ from the Materials Project"]}, "unpaired_electrons": {"+3": null, "+2": null, "+1": 0, "-1": 0}, "capture_of_a_carrier": {"charge_before": 0, "captures": "electron", "zero_phonon_line_eV": 3.24, "relaxation_energy_eV": 1.11, "mean_phonon_energy_meV": 68, "huang_rhys_factor": 16.4, "classical_barrier_to_nonradiative_capture_eV": 1.02, "emission_peak_if_radiative_eV": 2.13, "emission_width_at_300_K_eV": 0.7}}, "structure": {"origin_choice": 2, "cell": {"a": 5.796, "c": 8.271}, "sites": [["K", "2a", 0.75, 0.25, 0], ["Na", "2c", 0.25, 0.25, 0.2413], ["La", "2b", 0.75, 0.25, 0.5], ["Nb", "2c", 0.25, 0.25, 0.747], ["O", "2c", 0.25, 0.25, 0.9686], ["O", "8j", 0.0216, 0.0216, 0.6762]], "relaxed_in": "r²SCAN", "starting_structure": "a measured one from the Crystallography Open Database"}, "ground_state": {"method": "r²SCAN", "program": "our DFT code", "energy_above_hull_meV_per_atom": 0, "magnetic_order": "none"}, "notes_on_the_results": {"notes": ["Charges from +3 to −1 were calculated, in a supercell of 72 atoms whose images lie 11.6 Å apart. There, at one mean-value k-point, away from Γ, VASP relaxed 18 defect structures with PBEsol, and then, with r²SCAN, the best at each charge that the defect held. A relaxation stops, often at its first step in the second functional, once it is predicted to gain under 4 meV more in the first or 8 meV in the second, and that gain is counted. One that runs out of steps may have up to 50 meV left. The size correction (after Kumagai and Oba) uses a static permittivity of 13.7 to 13.9 by axis. Of two sites it is on the one that is lowest at a charge of −1, by 0.17 eV in PBEsol. Its other charges were started only there, and on another site its levels may differ.", "Aligned by the mean electrostatic potential, HSE06's valence-band top lies 0.71 eV below r²SCAN's, and its conduction-band bottom 0.31 eV above r²SCAN's, whose gap is 4.05 eV with the supercell's settings. Unless it is said below, a deep level stays put while those edges move, so its depth changes by that edge's shift.", "The formation energies and levels are from single points in our DFT code with r²SCAN, at the same k-point, on the structures that VASP relaxed: the perfect cell's and the defect's at charges of +3, +2, +1, 0 and −1. The elements' energies are our DFT code's too, as the chemical potentials are. The structures, the spins, the orbitals that decide which states count and the relaxation that follows a capture are VASP's. So are r²SCAN's own gap and band edges above, and the energy by which the perfect crystal traps a carrier, which therefore compares only roughly with the energies here.", "At a charge of −1, it has 1 Nb at 1.81 Å and 1 Na at 2.30 Å, where O had 1 Nb at 1.83 Å and 1 Na at 2.25 Å. At a charge of +2, with one unpaired electron and 92% of the atoms' spin on one N and one O, it has 1 O at 1.37 Å and 1 Na at 2.33 Å, where O had 1 Nb at 1.83 Å and 1 Na at 2.25 Å (of which 1 Nb is now 2.04 Å away), and lies 0.6 Å off the site, and one O atom has moved 1.7 Å towards the defect's site. At a charge of +3, with two unpaired electrons and 84% of the atoms' spin on one N and one O, it has 1 O at 1.27 Å and 1 Na at 2.42 Å, where O had 1 Nb at 1.83 Å and 1 Na at 2.25 Å (of which 1 Nb is now 2.14 Å away), and lies 0.9 Å off the site, and one O atom has moved 1.8 Å towards the defect's site.", "Where a closed shell's last filled and first empty orbitals lay close in energy and were at least partly localised, our DFT code relaxed it in r²SCAN both without spin and as a triplet. For the charge of +3, where they lay 0.09 eV apart, the triplet was then relaxed in VASP too, and there it lies 0.57 eV lower than the closed shell, and so takes its place. No state with opposed spins and no net moment was sought.", "At a charge of 0 the defect can capture an electron from the conduction-band bottom, which frees 3.24 eV. The atoms then move, by 2.1 amu^½ Å in mass-weighted distance, and give 1.11 eV to phonons, so the emission peaks at 2.13 eV. Of that relaxation, 0.44 eV is the correction for the cell's size, mostly for the ions' polarisation beyond it. The motion and its forces are only those within the cell. By the forces that set off that motion, the phonons' mean energy is 68 meV, and so the Huang–Rhys factor is 16. That makes the band 0.65 eV wide at half its height in the cold, and 0.70 eV at 300 K. The two states' parabolas cross 1.0 eV up, which is the classical barrier to capture without light. Any error in HSE06's gap passes into these energies. This capture is at the level (0/−1), 1.82 eV above the valence-band top and 3.24 eV below the conduction-band bottom. That isn't among the levels above, since the state at a charge of 0 seems to miss being stable by 0.00 eV (which isn't settled) where it comes nearest. In that state, with one unpaired electron and 68% of the atoms' spin on one N, it has 1 Nb at 1.93 Å and 1 Na at 2.31 Å, where O had 1 Nb at 1.83 Å and 1 Na at 2.25 Å. Stiff modes rule the phonons' mean energy, so the Huang–Rhys factor is a lower bound. The electron is taken from its band's edge, though by this method it first traps itself in this crystal, by 0.66 eV, which would lower the zero-phonon line by as much. In our tests in GaN, this method's emission peaks were 0.15 to 0.9 eV too low.", "Much of the conduction-band bottom lies on La, whose 4f levels r²SCAN misplaces, so the defect's levels are less sure than usual.", "This method gives each carrier all of its band edge's move from r²SCAN to HSE06, or none of it, though a carrier may really take a part. Carriers that several atoms near the defect share are given none, which may leave the calculated state too low at a charge of +3 and 0. So the energy at a charge of +3 turns on that, and isn't settled. That leaves the list of stable charges and the level (+3/+2) unsettled.", "The closed shell at a charge of +1 came out unstable beside a stable open one, from whose structure it wasn't started. So a lower form or spin of it may have been missed, and its energy and levels aren't settled.", "N₂ and O₂ are taken as no richer than at 1000 K and 1 bar, and all else is at 0 K. With the Fermi level near enough to the valence-band top, or less than 1.02 eV below the conduction-band bottom, its energy is below zero, so it would form until it had pushed the Fermi level back.", "By this method, the last hole at a charge of +3 is bound hardly more deeply, if at all, than one that traps itself in the perfect crystal, which gains 0.96 eV with its self-interaction avoided. So it may belong or pass to the host, and that charge may not be stable. Its structure at a charge of +1 isn't described here, and may differ by bonds that are broken or made. Each charge's spin was chosen at a k-point that splits degenerate levels, and in PBEsol unless another came close there or a triplet was run as above, so a higher one may be the true one. Only the nearest neighbours are listed, so longer bonds may be left out. In such a compound of Nb, HSE06's gap may be too wide as well as too narrow, and the levels' depths err with it. The edges' error also passes into the formation energies of charged states, and of those with a shallow or localised carrier.", "With two or more holes, this defect may have a lower structure than the search found, since the atoms around it can then bond or move in more ways than were tried. So the values that this is likeliest to change aren't given, and the others are for the structures that were found."]}, "run_times": {"this_property": ["Our DFT code, r²SCAN single point, 7 runs: from 7 s (18 atoms, 36 k-points) to 6.0 min (72 atoms, 1 k-point, spin-polarised) on 4 vCPUs (Intel Xeon), summing to 12 min.", "Our DFT code, HSE06 single point (18 atoms, 32 k-points): 42 s on 16 vCPUs (AMD EPYC).", "Our DFT code, r²SCAN single point with band energies (18 atoms, 64 k-points, bands at 4 k-points): 12 s on 4 vCPUs (AMD EPYC).", "Our DFT code, r²SCAN DFPT Γ-point phonons, permittivity and Born charges with their ground state (18 atoms, 36 k-points, further k-points of its own for the field's response): 37 s on 16 vCPUs (AMD EPYC).", "pydefect, finite-size charge corrections, 23 runs: 2 to 3 s each on 4 vCPUs, summing to 49 s.", "Our DFT code, r²SCAN relaxation of a supercell's atoms, to compare its spins, 2 runs (72 atoms, 1 k-point): 2.6 min (3 steps) and 8.8 min (spin-polarised, 8 steps) on 4 vCPUs (Intel Xeon).", "Its runs, timed or not, include those on the perfect crystal, and any on an element, but not those behind its hull of competing phases."]}}